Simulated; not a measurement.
{"formula": "SrCa2BiN", "space_group": "P4/mmm", "property": "point defect", "of": {"defect": "Li on Ca's site"}, "method": {"name": "HSE06 supercell at one k-point, with the atoms held where r²SCAN+rVV10 left them after a search in PBEsol, and corrected for its size", "program": "VASP 6.6.1, with our DFT code for the band gap and the permittivities, and pydefect 0.10.1 for the correction"}, "notes": ["Only the nearest neighbours are listed, so longer bonds may be left out.", "A shallow level's depth isn't the hybrid's own, since the model takes its mass and permittivity from the study in r²SCAN.", "The remaining notes are on the crystal's structure and ground state.", "The ground state's two gaps alone don't show whether spin–orbit coupling has inverted the bands.", "Without spin–orbit coupling, the gap in r²SCAN+rVV10 of a compound of Pb, Bi or Po can be far wider than the real one, as it is in PbTe and Bi₂Te₃.", "With spin–orbit coupling a gap in r²SCAN+rVV10 is usually too narrow, unless the bands are inverted, so it needn't be nearer the real one than the gap without."], "caution": "Some of these results are doubtful; see the notes after them.", "values": {"host_band_gap_eV": 0.83, "stable_charges": [0, -1], "transition_levels": [{"charges": "0/-1", "above_valence_band_eV": 0.0, "below_conduction_band_eV": 0.83, "kind": "shallow acceptor"}]}, "structure": {"cell": {"a": 4.905, "c": 5.155}, "sites": [["Sr", "1a", 0, 0, 0], ["Ca", "2e", 0, 0.5, 0.5], ["Bi", "1c", 0.5, 0.5, 0], ["N", "1b", 0, 0, 0.5]], "relaxed_in": "r²SCAN+rVV10", "starting_structure": "a calculated one from the Alexandria database"}, "ground_state": {"method": "r²SCAN+rVV10", "program": "our DFT code", "energy_above_hull_meV_per_atom": 20, "magnetic_order": "none"}, "notes_on_the_results": {"notes": ["Charges from +1 to −1 were calculated, in a supercell of 50 atoms whose images lie 11.1 Å apart. There, at one mean-value k-point, away from Γ, VASP relaxed ten defect structures with PBEsol, and then, with r²SCAN+rVV10, the best at each charge that the defect held. A relaxation stops, often at its first step in the second functional, once it is predicted to gain under 4 meV more in the first or 8 meV in the second, and that gain is counted. One that runs out of steps may have up to 50 meV left. The size correction (after Kumagai and Oba) uses a static permittivity of 24 to 31 by axis, from our DFT code's perturbation theory with r²SCAN. That functional gives this crystal a direct gap of only 0.51 eV, so the permittivity is a rough one, from a coarse k-mesh that avoids the points of high symmetry.", "VASP then ran HSE06 on two of the defect's structures and on the perfect cell, with the atoms held. Those are the states that were stable in r²SCAN or might become so, and the hybrid hasn't tested any other charge. The valence-band top is the perfect cell's highest level, moved by r²SCAN's step from its k-point to the true top, and the gap of 0.8 eV is HSE06's by our DFT code. These values leave out spin–orbit coupling, which narrows the ground state's gap by 0.30 eV.", "As the Fermi level rises through the gap, the defect's charge goes from 0 to −1. (0/−1) is shallow: no deeper state of its hole was found, and a hydrogen-like model with a calculated band mass of 0.22 free-electron masses binds it by under 0.01 eV. No positive state was found to be stable in the gap.", "Counting from the valence-band top, the study from r²SCAN+rVV10's energies, in the same gap, has (0/−1) shallow, under 0.01 eV from the valence-band top by a hydrogen-like model.", "At a charge of −1, it has 2 N at 2.49 to 2.52 Å, where Ca had 2 N at 2.45 Å.", "In HSE06 some of the charge is in a band at a charge of 0, so that state is left out.", "These further numbers aren't settled. A state at a charge of 0 isn't counted, since some of the charge is in a band. If it is counted, then by HSE06's own states, at 0 and −1, (0/−1) lies 0.17 eV inside the valence band. The energy of so spread a hole depends on the cell. At its one k-point, the perfect crystal's highest filled level lies 0.41 eV below the valence-band top, and the hole gains up to 0.11 eV by exchange with itself."], "on_the_method": {"known_error": "Only two deep acceptors' levels were checked, which were 0.06 and 0.13 eV deeper than measured."}}, "run_times": {"this_property": ["Our DFT code, r²SCAN single point, 2 runs (5 atoms): 6 s (5×5×5 k-mesh) and 8 s (320 k-points) on 4 vCPUs (AMD EPYC).", "Our DFT code, r²SCAN single point with band energies, 2 runs (5 atoms, 192 k-points): 6 s (bands at 3 k-points) and 10 s (bands at 113 k-points) on 4 vCPUs (AMD EPYC).", "Our DFT code, HSE06 single point (5 atoms, 128 k-points): 16 s on 16 vCPUs (Intel Xeon).", "Our DFT code, r²SCAN single point with band energies (5 atoms, 216 k-points, bands at 4 k-points): 5 s on 4 vCPUs (Intel Xeon).", "Our DFT code, r²SCAN DFPT permittivity and Born charges with their ground state (5 atoms, 5×5×5 k-mesh): 3.0 min on 4 vCPUs (Intel Xeon).", "Our DFT code, r²SCAN DFPT Γ-point phonons with their ground state (5 atoms, 5×5×5 k-mesh): 9.0 min on 4 vCPUs (Intel Xeon).", "pydefect, finite-size charge corrections, 10 runs: 2 to 3 s each on 4 vCPUs, summing to 26 s.", "Its runs, timed or not, include those on the perfect crystal, and the semilocal search for the defect's structures."]}}